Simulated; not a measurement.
{"formula": "Sr3MgGe2", "space_group": "Ibam", "property": "elastic stiffness", "method": {"name": "r²SCAN, from the stresses under strains of about 1% with the atoms relaxed, at 0 K", "program": "dft", "known_error": "In our tests of r²SCAN on semiconductors and insulators without moments, the bulk modulus was typically 6% from the measured one (167 crystals), and the shear modulus 4%, mostly too high (57)."}, "notes": ["The constants are the independent ones, in Voigt's notation, with x along a and y in the plane of a and b.", "The first three moduli are a polycrystal's, as Hill's means of Reuss's and Voigt's bounds, and they give the sound speeds and the Debye temperature. The hydrostatic bulk modulus is a single crystal's, in the limit of zero pressure. The minimum conductivity is Cahill's estimate of what vibrations alone would carry in the same solid fully disordered, at high temperature, and isn't the crystal's.", "An elastically stable crystal can still have unstable vibrations."], "values": {"bulk_modulus_GPa": 30.6, "shear_modulus_GPa": 18.3, "young_modulus_GPa": 45.8, "poisson_ratio": 0.25, "elastically_stable": true, "elastic_constants_GPa": {"C11": 41.2, "C12": 29.1, "C13": 13.5, "C22": 53.3, "C23": 27.5, "C33": 51.5, "C44": 18.5, "C55": 29.2, "C66": 29.5}, "density_g_per_cm3": 3.81, "hydrostatic_bulk_modulus_GPa": 29.5, "bulk_modulus_bounds_GPa": [29.5, 31.8], "shear_modulus_bounds_GPa": [16.1, 20.5], "universal_anisotropy_index": 1.4, "bulk_over_shear_modulus": 1.67, "young_moduli_along_x_y_z_GPa": [25.3, 25.9, 37.2], "linear_compressibilities_along_x_y_z_per_TPa": [18.8, 1.43, 13.7], "longitudinal_sound_speed_km_per_s": 3.8, "transverse_sound_speed_km_per_s": 2.19, "mean_sound_speed_km_per_s": 2.43, "debye_temperature_K": 230, "minimum_lattice_thermal_conductivity_W_per_m_K": 0.46}, "structure": {"cell": {"a": 7.493, "b": 14.792, "c": 6.805}, "sites": [["Sr", "4a", 0, 0, 0.25], ["Sr", "8j", 0.1779, 0.3161, 0], ["Mg", "4b", 0.5, 0, 0.25], ["Ge", "8j", 0.2195, 0.6097, 0]], "relaxed_in": "r²SCAN", "starting_structure": "a calculated one from the Alexandria database"}, "ground_state": {"method": "r²SCAN", "program": "dft", "energy_above_hull_meV_per_atom": 70, "magnetic_order": "none"}, "notes_on_the_results": {"notes": ["The remaining notes are on the crystal's structure and ground state.", "At its size, the gap in r²SCAN is typically 20 to 40% too narrow, by our tests, and can be under half the real one."]}, "run_times": {"this_property": ["r²SCAN relaxation in a fixed cell for the elastic constants, 7 runs (12 atoms, 128 k-points): from 12 s (2 steps) to 20 s (4 steps) on 16 vCPUs (AMD EPYC), summing to 2.1 min."]}}